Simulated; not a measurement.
{"property": "core-level binding energies and their shifts (XPS)", "surface": "amorphous HfO₂ with 6.7 OH per nm²", "species": "SiMe3(NC4H8) (trimethyl(pyrrolidino)silane), adsorbed whole. Its N is bonded to 1 Hf of the surface.", "structure_from": "r²SCAN+rVV10 in our DFT code relaxed it, after a search with a learned potential. It's the lowest structure found in which the adsorbate stays whole, and its reactions, which may lead lower, weren't searched for. In that functional it lies at -1.26 eV from the clean slab and the free adsorbate.", "series": ["Core levels after adsorption of trimethylsilyl compounds, Me3SiX, on amorphous HfO₂ with 6.7 OH per nm², changing the group X", "Core levels after adsorption of SiMe3(NC4H8) on hydroxylated amorphous oxides, changing the oxide"], "slab": "The slab was cut from a glass that the learned potential PET-MAD-S 1.6 quenched from the melt, and that r²SCAN+rVV10 relaxed to zero stress. Its lower part is held, and carries three split water molecules. That potential placed the water, and annealed the slab, and r²SCAN+rVV10 then chose among several forms. Here its cell has 63 O, 28 Hf, 31 H, Si, 7 C and N in all, on 1.19 nm², which makes 0.84 of the added species per nm². This is one patch of 1.2 nm² of one glass, whose sites differ from each other and from other patches'.", "definition": "A binding energy is the energy that takes one electron out of that atom's core shell, with the other electrons relaxed and the nuclei held, as in the main line of an X-ray photoelectron spectrum (XPS). It counts from the clean face's vacuum level, with the substrate's own lines held where they are on the clean face, as spectra are aligned in practice. A measured spectrum counts from the sample's Fermi level, and so lies several eV lower, so it's the distances between the lines here, the substrate's included, that compare with one. A shift is this line less the other, so that a positive one is a higher binding energy. Its initial-state part is the change in the depth of the shell's Kohn–Sham level without a hole, and its final-state part is the rest, which is negative where the hole is better screened. Satellites, multiplets and vibrations are left out.", "method": "Plane-wave PAW DFT in VASP 6.6.1, in r²SCAN, HSE06 and PBEsol, all on that one structure, with a cutoff of 450 eV, real-space projectors, Gaussian smearing of 0.05 eV, the Γ point, and the Coulomb kernel cut off across the vacuum. The PAW files are O, Hf_sv_GW, H, Si_GW, C and N_GW. Each energy is the difference of two self-consistent total energies, with and without the hole (ΔSCF). The hole is spherical and has no spin, and the rest of the core is frozen. The runs have no spin. The electron leaves the slab. Our own classical correction turns the thin slab, with a hole in every cell, into a thick solid with one hole. It treats the hole as a charge in a layered dielectric (after Komsa and Pasquarello, Phys. Rev. Lett. 110, 095505, 2013), whose permittivity is the slab's own answer to a field in r²SCAN. With a hole the bands' fillings are held, with few or no empty bands, so VASP's warnings of too few bands and of their order are expected. The energy is minimised until a step gains under 3 meV, or for at most 16 steps (twice, if those still gain over 30), in PBEsol from the ground state's orbitals, and then in each other functional from the last one's. That aims at the state which grows out of the ground state, though where the hole pulls an empty level down, electrons can drift into it. Charges are Bader's, from critic2, and count the hole's own. They're only a rough guide to a shift, since a hole makes its atom's basin swell, and the border between two atoms of one element moves easily. So a species' gain of Bader electrons overstates what the hole draws from the slab, most of all where its atom is bonded to the surface. A bond here is a distance within about 0.4 Å of the sum of two covalent radii.", "scale": "The calculation gives only differences, so each functional is made to match one measured line of each element, which no shift depends on: Si 2p3/2 at 107.1 eV in SiH4 gas (our estimate from the 107.3 eV that Ozaki et al., 2016 give for Si 2p, which we take for the doublet's centre); N 1s at 405.52 eV in NH3 gas (as given by Jana and Herbert, 2023); C 1s at 290.84 eV in CH4 gas (as given by Wang and Chong, 2025); Hf 4f7/2 at 14.2 eV from the Fermi level in hafnium (as given by the X-Ray Data Booklet), with HSE06 made to match r²SCAN on HfCl4 gas instead; O 1s at 539.9 eV in H2O gas (as given by Ozaki et al., 2016). ", "known_errors": "Our lab check was on OH, water and small molecules on oxides, half of them on TiO₂. r²SCAN missed 14 measured shifts between two lines of one element in one sample by 0.30 eV on average, or 11% of their mean size (HSE06 by 0.31 eV and PBEsol by 0.29 eV), and by 1.1 at most, and had the right sign in 14 of the 14 of 0.2 eV or more. It missed 4 distances between lines of unlike elements by 0.34 eV on average, or 0.16% (HSE06 by 0.26 eV and PBEsol by 0.53 eV), and by 0.5 at most. That met our own marks. It had no case like this one, with such a species on this sort of substrate, so these values' errors may be larger. A transition metal's own line in a compound is less sure: r²SCAN missed 6 measured shifts of Ti, Cr, Fe and Co between gases by 0.45 eV on average, or 18% (HSE06 by 0.30 eV). The scale of Hf is set in a metallic crystal, and carries over to other materials less well. On such scales r²SCAN's binding energies of gases were off from measurements by -0.1 to +0.1 eV for Sn, -1.2 to -0.3 eV for Ti, -1.1 to -0.3 eV for Cr, +0.3 to +0.4 eV for Fe and +0.2 to +0.9 eV for Co (at most 0.3%), and no other element was tested. A distance between such a line and another element's has that error too, and shifts between like compounds should be surer. On the molecules by which we chose the PAW files, r²SCAN's shifts differed on average from those of all-electron PySCF, whose whole core relaxes, by 0.18 eV for Si (7%; 6 molecules; 0.11 eV in the final-state part alone), 0.04 eV for N (1%; 8 molecules; 0.02 eV in the final-state part alone), 0.05 eV for C (1%; 10 molecules; 0.03 eV in the final-state part alone), 0.04 eV for Hf (2%; 3 molecules; 0.25 eV in the final-state part alone) and 0.03 eV for O (2%; 8 molecules; 0.05 eV in the final-state part alone). In tests on a few insulators and semiconductors, a line moved by 0.03 eV on average and 0.16 at most with the holes twice as far apart, at the same coverage (21 holes, in PBEsol); by 0.03 eV on average and 0.10 at most with a thicker slab (9 holes, in PBEsol); by 0.01 eV on average and 0.08 at most with a finer k-mesh (15 holes, in PBEsol); by 0.03 eV on average and 0.13 at most with a cutoff of 600 eV and exact projectors (9 holes, in r²SCAN). Between our thin slabs of one compound, the distance of the substrate's own lines from each other varies by up to about 0.4 eV (0.7 in SrTiO₃). No shift of a surface species from a free molecule was checked against measurements, and such a one also has the error of the face's vacuum level. The lines are for this coverage, and include the field of the species in the other cells. In three PBEsol tests outside metals, a quarter of the coverage moved a line by 0.14 to 0.37 eV, or 14 to 27% of the species' change to the vacuum level. A line also depends on its structure: bonds 0.02 Å shorter moved one molecule's Hf 4f by 0.22 eV.", "substrate": {"about": "Its own lines are of a hole on one atom near the clean slab's middle, which is only 6 Å under its outermost atoms, moved by their initial-state shifts to the mean of that element's atoms there.", "binding_energy_eV": {"Hf 4f7/2": {"r²SCAN": 20.53, "HSE06": 20.5, "PBEsol": 20.19}, "O 1s": {"r²SCAN": 534.35, "HSE06": 534.35, "PBEsol": 534.51}}, "standard_deviation_of_those_atoms'_levels_in_r²SCAN_eV": {"Hf": 0.2, "O": 0.3}, "electronic_permittivity_in_the_slab's_middle_in_r²SCAN": 4.4, "change_of_the_vacuum_level_from_the_clean_face's_in_r²SCAN_eV": -0.34}, "lines": [{"line": "Si 2p3/2", "atom": "Si1", "which_is": "Si in SiMe3(NC4H8), bonded to N and 3 C", "atoms_like_it_with_itself": 1, "bond_lengths_ang": {"N": [1.81], "C": [1.86, 1.87, 1.88]}, "height_over_the_clean_face's_outermost_heavy_atom_ang": 0.4, "binding_energy_eV": {"r²SCAN": 105.35, "HSE06": 105.39, "PBEsol": 105.29}, "shifts": [{"from": "free SiMe3(NC4H8)'s Si bonded to N and 3 C", "eV": {"r²SCAN": -0.35, "HSE06": -0.33, "PBEsol": -0.42}, "initial-state_part_in_r²SCAN_eV": 0.66, "final-state_part_in_r²SCAN_eV": -1.01}], "in_r²SCAN": {"bader_charge_without_and_with_the_hole_e": [2.84, 2.07], "species'_gain_of_bader_electrons_with_the_hole": 0.09, "correction_for_the_hole's_images_already_included_eV": 2.97}}, {"line": "N 1s", "atom": "N2", "which_is": "N in SiMe3(NC4H8), bonded to 2 C and Si, and to Hf of the surface", "atoms_like_it_with_itself": 1, "bond_lengths_ang": {"C": [1.49, 1.49], "Si": [1.81], "surface Hf": [2.68]}, "height_over_the_clean_face's_outermost_heavy_atom_ang": -0.9, "binding_energy_eV": {"r²SCAN": 403.23, "HSE06": 403.3, "PBEsol": 403.32}, "shifts": [{"from": "free SiMe3(NC4H8)'s N bonded to 2 C and Si", "eV": {"r²SCAN": -0.11, "HSE06": -0.07, "PBEsol": -0.18}, "initial-state_part_in_r²SCAN_eV": 1.26, "final-state_part_in_r²SCAN_eV": -1.37}], "in_r²SCAN": {"bader_charge_without_and_with_the_hole_e": [-1.47, -1.3], "species'_gain_of_bader_electrons_with_the_hole": 0.13, "correction_for_the_hole's_images_already_included_eV": 2.81}}, {"line": "C 1s", "atom": "C3", "which_is": "C in SiMe3(NC4H8), bonded to 2 H, N and C", "atoms_like_it_with_itself": 2, "bond_lengths_ang": {"H": [1.08, 1.09], "N": [1.49], "C": [1.53]}, "height_over_the_clean_face's_outermost_heavy_atom_ang": -0.6, "binding_energy_eV": {"r²SCAN": 289.91, "HSE06": 289.97, "PBEsol": 289.86}, "shifts": [{"from": "free SiMe3(NC4H8)'s C bonded to 2 H, N and C", "eV": {"r²SCAN": -1.11, "HSE06": -1.08, "PBEsol": -1.18}, "initial-state_part_in_r²SCAN_eV": 0.12, "final-state_part_in_r²SCAN_eV": -1.23}], "in_r²SCAN": {"bader_charge_without_and_with_the_hole_e": [0.31, -0.79], "species'_gain_of_bader_electrons_with_the_hole": 0.11, "range_of_the_like_atoms'_initial-state_shifts_from_this_one_eV": [0.0, 0.27], "correction_for_the_hole's_images_already_included_eV": 2.81}}, {"line": "C 1s", "atom": "C4", "which_is": "C in SiMe3(NC4H8), bonded to 3 H and Si", "atoms_like_it_with_itself": 3, "bond_lengths_ang": {"H": [1.09, 1.09, 1.09], "Si": [1.87]}, "height_over_the_clean_face's_outermost_heavy_atom_ang": 1.3, "binding_energy_eV": {"r²SCAN": 289.06, "HSE06": 289.11, "PBEsol": 289.06}, "shifts": [{"from": "free SiMe3(NC4H8)'s C bonded to 3 H and Si", "eV": {"r²SCAN": -0.51, "HSE06": -0.48, "PBEsol": -0.57}, "initial-state_part_in_r²SCAN_eV": 0.41, "final-state_part_in_r²SCAN_eV": -0.92}], "in_r²SCAN": {"bader_charge_without_and_with_the_hole_e": [-0.74, -1.39], "species'_gain_of_bader_electrons_with_the_hole": 0.08, "range_of_the_like_atoms'_initial-state_shifts_from_this_one_eV": [-0.28, 0.08], "correction_for_the_hole's_images_already_included_eV": 3.08}}, {"line": "C 1s", "atom": "C5", "which_is": "C in SiMe3(NC4H8), bonded to 2 H and 2 C", "atoms_like_it_with_itself": 2, "bond_lengths_ang": {"H": [1.09, 1.09], "C": [1.54, 1.55]}, "height_over_the_clean_face's_outermost_heavy_atom_ang": -0.2, "binding_energy_eV": {"r²SCAN": 289.51, "HSE06": 289.57, "PBEsol": 289.5}, "shifts": [{"from": "free SiMe3(NC4H8)'s C bonded to 2 H and 2 C", "eV": {"r²SCAN": -0.89, "HSE06": -0.86, "PBEsol": -0.98}, "initial-state_part_in_r²SCAN_eV": 0.3, "final-state_part_in_r²SCAN_eV": -1.19}], "in_r²SCAN": {"bader_charge_without_and_with_the_hole_e": [0.06, -1.07], "species'_gain_of_bader_electrons_with_the_hole": 0.1, "correction_for_the_hole's_images_already_included_eV": 2.85}}, {"line": "Hf 4f7/2", "atom": "Hf6", "which_is": "surface Hf bonded to 6 O, and to N of the species", "atoms_like_it_with_itself": 1, "bond_lengths_ang": {"O": [2.02, 2.06, 2.07, 2.11, 2.23, 2.28], "species N": [2.68]}, "height_over_the_clean_face's_outermost_heavy_atom_ang": -3.2, "binding_energy_eV": {"r²SCAN": 20.81, "HSE06": 20.81, "PBEsol": 20.44}, "shifts": [{"from": "the substrate's own line", "eV": {"r²SCAN": 0.29, "HSE06": 0.32, "PBEsol": 0.26}, "initial-state_part_in_r²SCAN_eV": 0.29, "final-state_part_in_r²SCAN_eV": 0.0}], "in_r²SCAN": {"bader_charge_without_and_with_the_hole_e": [2.62, 2.75], "correction_for_the_hole's_images_already_included_eV": 2.51}}], "agreement_of_the_functionals": {"shifts_whose_sign_they_agree_on": 5, "shifts_whose_sign_they_disagree_on": 0, "other_shifts_within_0.1_eV_of_zero_in_one_or_more": 1, "their_mean_span": "0.09 eV, or 18% of the shifts' mean size"}, "clean_face's_top_atoms'_binding_energies_in_r²SCAN_eV": ["Hf bonded to 6 O, 3.3 Å deep: 20.79", "Hf bonded to 7 O, 3.3 Å deep: 20.74"], "structure": {"about": "In Å, with z along the outward normal. The atoms with lines are numbered, and the rest of the species and the slab's nearest atoms follow.", "cell_ang": [[11.045, 0.0, 0.0], [-0.301, 10.819, 0.0], [0.0, 0.0, 25.0]], "atoms": ["Si1 0.00 0.00 0.00", "N2 -0.18 1.23 -1.31", "C3 -1.08 2.35 -0.96", "C4 -1.62 -0.17 0.92", "C5 1.17 3.14 -0.59", "Hf6 -1.04 0.09 -3.58", "H -1.86 0.73 1.49", "H -2.45 -0.39 0.24", "H -1.53 -1.00 1.63", "C 0.55 -1.63 -0.70", "H -0.19 -2.07 -1.38", "H 1.52 -1.55 -1.21", "H 0.66 -2.34 0.12", "C 1.31 0.49 1.25", "H 1.41 -0.34 1.96", "H 2.29 0.64 0.80", "H 1.07 1.38 1.83", "C -0.27 3.28 -0.05", "C 1.10 1.94 -1.57", "H -0.34 2.96 0.99", "H -0.63 4.31 -0.10", "H 1.48 4.04 -1.12", "H 1.88 2.97 0.21", "H 1.06 2.33 -2.59", "H 1.96 1.27 -1.51", "H -2.00 1.98 -0.50", "H -1.35 2.88 -1.87", "O -2.00 -0.42 -5.28", "O -0.14 1.65 -4.58", "O 0.97 -0.38 -3.51", "O -2.63 -0.28 -2.23", "O -2.44 1.83 -3.72", "H 3.69 4.08 -1.30", "O -0.75 -2.14 -3.97", "O -2.12 -3.29 -1.92", "O 6.90 2.68 -1.22", "O 1.98 3.09 -4.68", "H -2.78 -1.22 -2.04", "O 2.80 4.96 -3.06", "H 6.51 2.57 -0.35", "O 3.34 -2.27 -2.99", "Hf 1.79 0.98 -4.89", "O 3.61 1.16 -3.79", "O -0.40 -6.22 -4.04", "H 7.65 4.99 0.08", "O 0.76 -4.08 -3.23", "Hf 1.45 -2.31 -4.11", "O 4.38 3.49 -1.64", "H -2.69 -3.81 -1.32", "O -2.78 -5.66 -2.98", "Hf -1.28 -4.22 -3.48"]}, "run_times": ["the ground state of a slab in VASP, in PBEsol and then r²SCAN and then HSE06, with its answer to a field (131 atoms): 2,529 s on 16 vCPUs (AMD EPYC).", "a core hole of a slab in VASP, in PBEsol and then r²SCAN and then HSE06, 6 runs (131 atoms): 1,182 to 3,476 s each on 16 vCPUs (AMD EPYC, Intel Xeon)."]}